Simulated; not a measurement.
{"formula": "Y2BiSb", "space_group": "I4_1/amd", "property": "orbital make-up of the electronic states", "method": {"name": "r²SCAN+rVV10, with Löwdin's projections of the states", "program": "our DFT code", "known_error": "In our tests on 61 crystals, our DFT code and VASP agreed within 0.05 eV on a centre and 1 point on a share nine times in ten, but another choice of orbitals often changes a share by 10 to 60% of itself, and typically moves a centre by 0.1 eV, or by 0.3 for an early metal's d and 0.7 for a metal's p."}, "notes": ["Our DFT code projects the states on free atoms' orbitals, made orthogonal by Löwdin's method, and our own script averages over energy, so counts and shares are approximate.", "A shell's centre is the mean energy of the middle 80% of its filled states, over all its element's atoms, and its marks are the means around their 10% and 90% points. Its count includes its share of the bonds, so a formally empty shell has one too.", "Energies are from the Fermi level, and states are counted down to −17 eV. A shell may have gaps between its marks, so its centre is a mean and needn't be a level. Weight in a distant band can pull a mark far out, and the centre too.", "Densities of states are of both spins, and are converged to about 5%, except beside narrow peaks and in dips. Those at the Fermi level are averaged over about 0.1 eV, so beside a steep edge they take in its tail.", "The rest of the states lies in shells that aren't named, such as most elements' outer s, or in no orbital, as between the atoms. Most metals' empty p shells aren't projected on, so their neighbours' counts and shares take in part of that weight.", "The d shell of Y is wide enough to take in part of the neighbours' states, so its weight in the filled states and at the Fermi level can be too high.", "These states are calculated without spin–orbit coupling, which would split Bi 6p and Sb 5p."], "values": {"filled_shells": {"Y 4d": {"electrons_per_atom": 1.9, "centre_eV": null, "lower_mark_eV": null, "upper_mark_eV": -1.1}, "Bi 6s": {"electrons_per_atom": 1.6, "centre_eV": -10.83, "lower_mark_eV": -11.1, "upper_mark_eV": -10.2}, "Bi 6p": {"electrons_per_atom": 3.9, "centre_eV": -2.24, "lower_mark_eV": -3.6, "upper_mark_eV": -1.1}, "Sb 5s": {"electrons_per_atom": 1.5, "centre_eV": -9.23, "lower_mark_eV": -9.5, "upper_mark_eV": -8.5}, "Sb 5p": {"electrons_per_atom": 3.9, "centre_eV": -2.36, "lower_mark_eV": -3.7, "upper_mark_eV": -1.2}}, "states_at_the_fermi_level_per_eV_per_atom": 0.11, "mean_states_per_eV_per_atom_in_ranges_from_the_fermi_level": {"−1.5 to 0 eV": 0.37, "−0.3 to 0 eV": 0.097, "0 to 0.3 eV": 0.12, "0 to 1.5 eV": 0.3}, "shares_at_the_fermi_level_percent": {"Y 4d": 61, "Bi 6p": 20, "Sb 5p": 17, "the rest": 3}, "states_at_the_fermi_level_per_eV_per_atom_of_its_element": {"Y 4d": 0.14, "Bi 6s": 0.0, "Bi 6p": 0.087, "Sb 5s": 0.0, "Sb 5p": 0.075}}, "structure": {"origin_choice": 2, "cell": {"a": 6.239, "c": 12.475}, "sites": [["Y", "8e", 0, 0.25, 0.1275], ["Bi", "4a", 0, 0.75, 0.125], ["Sb", "4b", 0, 0.25, 0.375]], "relaxed_in": "r²SCAN+rVV10", "starting_structure": "a calculated one from the Alexandria database"}, "ground_state": {"method": "r²SCAN+rVV10", "program": "our DFT code", "energy_above_hull_meV_per_atom": 2, "magnetic_order": "none"}, "notes_on_the_results": {"notes": ["Part of Y 4d lies far down, among the s bands, which pull its lower mark down to −7.7 eV, and can pull its centre too, which comes out at −2.47 eV, so neither is given as a value.", "Within 1.5 eV of the Fermi level the density of states, per eV and atom and averaged over about 0.1 eV, is highest (0.98) at the lower end of that range. Within 1.5 eV of the Fermi level it is lowest (0.095) at −0.15 eV.", "The remaining notes are on the crystal's structure and ground state.", "Spin–orbit coupling takes the ground state's density of states at the Fermi level from 0.11 to 0.14 per eV per atom."]}, "run_times": {"this_property": ["Our DFT code, r²SCAN+rVV10 single point with density of states (8 atoms, 7×7×7 k-mesh, 12×12×12 k-mesh for the density of states): 29 s on 16 vCPUs (Intel Xeon)."]}}